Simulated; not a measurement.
{"series": "A molecule breaks one of a surface atom's bonds (the proton's relay: none; the surface: Si(110), with one H on each top Si atom; the site: 1; the bond: to *SiH (a chain bond); the atom's end groups: (CH₃); the atom's bonds to the solid: 3)", "what_changes": "the etchant", "about": "These values are gathered from the members' own records, and the series may have further members that aren't given here. A pair of members is compared in the methods that have both. The methods disagree on it if two put it in opposite orders, each by more than any stated margin, and it's otherwise too close to tell if one is within that margin. Signs are counted likewise. A percentage is null where the mean size is within the margin. Agreement between methods doesn't show that they're right.", "quantities": [{"quantity": "the barrier from the lowest earlier minimum on the surface to the saddle, in eV"}, {"quantity": "the largest rise on the whole way from the reactants to the products, any desorption included, in eV"}, {"quantity": "the saddle's energy from the gas, in eV"}, {"quantity": "the adsorption energy, in eV", "methods_and_checks": ["Plane-wave PAW DFT on slabs in VASP 6.6.1, with no zero-point terms. A learned potential proposed the structures, r²SCAN+rVV10 converged them, and any other method is a single point on those. Where 17 saddles from the same search were set against experiments, mostly for small molecules on silicon and metals, r²SCAN+rVV10's energy from the gas was off by 0.38 eV on average (70% of their mean size), and too low in 16. Against seven measured activation energies of eliminations from silanes, halodisilanes and germanes in the gas, r²SCAN+rVV10 with zero-point terms was off by 0.18 eV on average (8%), and missed our mark on the changes between like reactions (0.28 eV off, or about 100% of their mean size). On those molecules ωB97M-V (7%) and CCSD(T) (5%) met our marks. The highest step of one atom's removal didn't predict the measured activation energies of eight whole etches of Si and SiO₂, and missed our mark. Three of those, all by halogens or their atoms, had a stage for which no path to a stable product was found, and the other five were off by 0.8 eV on average (about 80%). These checks, and any counts of repeated searches, are from calculations in our DFT code, another code. The quickest 26 of 28 steps that were searched afresh in both codes had the same sort of outcome, though in one a search found only a part of the path. Their r²SCAN+rVV10 barriers and other energies differed by a mean 0.018 eV (under 2%), and by at most 0.05 eV but for two reaction energies (0.13 and 0.28 eV), whose searches probably found different products. The other 2 weren't compared. RPBE has no dispersion term, so can put a state that dispersion binds, as it does a large adsorbed molecule, far too high. The methods' agreement is therefore also counted without it. A value “on a cluster” is a hybrid's on the slab, corrected to the named method on a cluster that is cut from it, and so isn't independent of that hybrid's."], "members": [{"member": "HCl", "r²SCAN+rVV10": -0.16, "CCSD(T) on a cluster": -0.15, "HSE06-D3(BJ)": -0.2, "rev-vdW-DF2": -0.18, "RPBE": 0.03, "ωB97M-V on a cluster": -0.15}, {"member": "HF", "r²SCAN+rVV10": -0.19, "CCSD(T) on a cluster": -0.13, "HSE06-D3(BJ)": -0.17, "rev-vdW-DF2": -0.18, "RPBE": -0.02, "ωB97M-V on a cluster": -0.15}, {"member": "H₂O", "r²SCAN+rVV10": -0.18, "CCSD(T) on a cluster": -0.15, "HSE06-D3(BJ)": -0.17, "rev-vdW-DF2": -0.17, "RPBE": 0.03, "ωB97M-V on a cluster": -0.16}], "agreement": {"margin": 0.03, "all methods but CCSD(T) on a cluster and RPBE and ωB97M-V on a cluster": {"on_each_member's_sign": {"agree": 3, "disagree": 0}, "on_each_pair's_order": {"agree": 0, "disagree": 0, "too_close_to_tell": 3}}, "all methods": {"on_each_member's_sign": {"agree": 0, "disagree": 0, "too_close_to_tell": 3}, "on_each_pair's_order": {"agree": 0, "disagree": 0, "too_close_to_tell": 3}}, "HSE06-D3(BJ) against r²SCAN+rVV10": {"on_each_member's_sign": {"agree": 3, "disagree": 0}, "on_each_pair's_order": {"agree": 0, "disagree": 0, "too_close_to_tell": 3}, "mean_difference": -0.00333, "mean_absolute_difference_as_percent_of_the_mean_size": 13.2, "mean_absolute_difference_in_changes_between_members_as_percent_of_their_mean_size": null}, "rev-vdW-DF2 against r²SCAN+rVV10": {"on_each_member's_sign": {"agree": 3, "disagree": 0}, "on_each_pair's_order": {"agree": 0, "disagree": 0, "too_close_to_tell": 3}, "mean_difference": 0.0, "mean_absolute_difference_as_percent_of_the_mean_size": 7.5, "mean_absolute_difference_in_changes_between_members_as_percent_of_their_mean_size": null}, "CCSD(T) on a cluster against r²SCAN+rVV10": {"on_each_member's_sign": {"agree": 3, "disagree": 0}, "on_each_pair's_order": {"agree": 0, "disagree": 0, "too_close_to_tell": 3}, "mean_difference": 0.0333, "mean_absolute_difference_as_percent_of_the_mean_size": 18.9, "mean_absolute_difference_in_changes_between_members_as_percent_of_their_mean_size": null}, "RPBE against r²SCAN+rVV10": {"on_each_member's_sign": {"agree": 0, "disagree": 0, "too_close_to_tell": 3}, "on_each_pair's_order": {"agree": 0, "disagree": 0, "too_close_to_tell": 3}, "mean_difference": 0.19, "mean_absolute_difference_as_percent_of_the_mean_size": 107.5, "mean_absolute_difference_in_changes_between_members_as_percent_of_their_mean_size": null}, "ωB97M-V on a cluster against r²SCAN+rVV10": {"on_each_member's_sign": {"agree": 3, "disagree": 0}, "on_each_pair's_order": {"agree": 0, "disagree": 0, "too_close_to_tell": 3}, "mean_difference": 0.0233, "mean_absolute_difference_as_percent_of_the_mean_size": 13.2, "mean_absolute_difference_in_changes_between_members_as_percent_of_their_mean_size": null}}}, {"quantity": "the reaction energy, in eV", "methods_and_checks": ["Plane-wave PAW DFT on slabs in VASP 6.6.1, with no zero-point terms. A learned potential proposed the structures, r²SCAN+rVV10 converged them, and any other method is a single point on those. Where 17 saddles from the same search were set against experiments, mostly for small molecules on silicon and metals, r²SCAN+rVV10's energy from the gas was off by 0.38 eV on average (70% of their mean size), and too low in 16. Against seven measured activation energies of eliminations from silanes, halodisilanes and germanes in the gas, r²SCAN+rVV10 with zero-point terms was off by 0.18 eV on average (8%), and missed our mark on the changes between like reactions (0.28 eV off, or about 100% of their mean size). On those molecules ωB97M-V (7%) and CCSD(T) (5%) met our marks. The highest step of one atom's removal didn't predict the measured activation energies of eight whole etches of Si and SiO₂, and missed our mark. Three of those, all by halogens or their atoms, had a stage for which no path to a stable product was found, and the other five were off by 0.8 eV on average (about 80%). These checks, and any counts of repeated searches, are from calculations in our DFT code, another code. The quickest 26 of 28 steps that were searched afresh in both codes had the same sort of outcome, though in one a search found only a part of the path. Their r²SCAN+rVV10 barriers and other energies differed by a mean 0.018 eV (under 2%), and by at most 0.05 eV but for two reaction energies (0.13 and 0.28 eV), whose searches probably found different products. The other 2 weren't compared. RPBE has no dispersion term, so can put a state that dispersion binds, as it does a large adsorbed molecule, far too high. The methods' agreement is therefore also counted without it. A value “on a cluster” is a hybrid's on the slab, corrected to the named method on a cluster that is cut from it, and so isn't independent of that hybrid's."], "members": [{"member": "HCl", "note": "It's to the lowest product found, which is at another bond or site than the path. The path's own is +1.23 eV in r²SCAN+rVV10.", "r²SCAN+rVV10": 0.82, "HSE06-D3(BJ)": 0.81, "rev-vdW-DF2": 0.81, "RPBE": 1.5}, {"member": "HF", "note": "It's to the lowest product found, which is at another bond or site than the path. The path's own is +0.19 eV in r²SCAN+rVV10. ", "r²SCAN+rVV10": -0.14, "HSE06-D3(BJ)": 0.06, "rev-vdW-DF2": -0.04, "RPBE": 0.49}, {"member": "H₂O", "note": "It's to the lowest product found. The path's own is +0.68 eV in r²SCAN+rVV10. ", "r²SCAN+rVV10": 0.51, "HSE06-D3(BJ)": 0.64, "rev-vdW-DF2": 0.56, "RPBE": 1.21}], "agreement": {"margin": 0.03, "all methods but RPBE": {"on_each_member's_sign": {"agree": 2, "disagree": 1}, "on_each_pair's_order": {"agree": 3, "disagree": 0}}, "all methods": {"on_each_member's_sign": {"agree": 2, "disagree": 1}, "on_each_pair's_order": {"agree": 3, "disagree": 0}}, "HSE06-D3(BJ) against r²SCAN+rVV10": {"on_each_member's_sign": {"agree": 2, "disagree": 1}, "on_each_pair's_order": {"agree": 3, "disagree": 0}, "mean_difference": 0.107, "mean_absolute_difference_as_percent_of_the_mean_size": 23.1, "mean_absolute_difference_in_changes_between_members_as_percent_of_their_mean_size": 21.9}, "rev-vdW-DF2 against r²SCAN+rVV10": {"on_each_member's_sign": {"agree": 3, "disagree": 0}, "on_each_pair's_order": {"agree": 3, "disagree": 0}, "mean_difference": 0.0467, "mean_absolute_difference_as_percent_of_the_mean_size": 10.9, "mean_absolute_difference_in_changes_between_members_as_percent_of_their_mean_size": 11.5}, "RPBE against r²SCAN+rVV10": {"on_each_member's_sign": {"agree": 2, "disagree": 1}, "on_each_pair's_order": {"agree": 3, "disagree": 0}, "mean_difference": 0.67, "mean_absolute_difference_as_percent_of_the_mean_size": 136.7, "mean_absolute_difference_in_changes_between_members_as_percent_of_their_mean_size": 7.3}}}]}